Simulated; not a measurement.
{"formula": "SiC", "space_group": "F-43m", "property": "a dopant's or impurity's charge states, levels and formation energy", "of": {"defect": "Ni on Si's site"}, "series": ["Guests on Si's site in SiC (F-43m)", "Ni on Si's site in different crystals"], "results": {"r²SCAN": {"method": {"name": "r²SCAN supercell at one k-point, searched from several starting structures in PBEsol, corrected for its size, and set against HSE06's band edges, with the energies of the states that are stable or nearly so from a larger supercell of 144 atoms", "program": "VASP 6.6.1 for the supercells and the alignment of the band edges, and our DFT code for the host's permittivities, gap in HSE06 and competing phases, with our own scripts for the search, the relaxations and the size correction", "known_error": "As it's run here, against 45 measured levels of 3d metals on a site (19 in Si or Ge), this method was 0.21 eV off on average, or 17% of the gap (101% at worst), and mostly too high, where guessing mid-gap is 24% off. Any that it didn't find in the gap (8) count as at its edge. That missed our pass mark, since it often mistook the change from one guest to another. As it's run here, 30 levels of 3d metals were 0.19 eV from measured ones on average, or 22% of their mean depth, and mostly too high. Any that it didn't find in the gap (1) count as at its edge. The tests of the method as it's run here weren't blind: the calculation, and our rules for which values count, were refined after results on those cases had been seen, though nothing was fitted to them. With earlier builds and no larger supercell, a blind test passed our mark on 28 levels of Ti to Cu, nearly all in tetrahedral semiconductors, whose depths were 0.18 eV from measured ones on average (21% of the mean depth), though both in gaps of over 3.5 eV were 0.8 eV too high. Formation energies were checked only for 8 interstitial 3d metals in Si, and were 0.43 eV (16%) from measured ones on average, and mostly too low.", "formation_energies": "They are VASP's, all lowered by 0.03 eV, which is our DFT code's difference from it on single points at a charge of 0, each with its own elements. That is because VASP's PAW files here are lighter."}, "values": {"host_band_gap_in_HSE06_eV": 2.23, "stable_charges": [2, 1, 0, -1], "transition_levels": [{"charges": "+2/+1", "above_valence_band_eV": 0.47, "below_conduction_band_eV": 1.76}, {"charges": "+1/0", "above_valence_band_eV": 0.9, "below_conduction_band_eV": 1.33}, {"charges": "0/-1", "above_valence_band_eV": 1.35, "below_conduction_band_eV": 0.88}], "formation_energy_with_fermi_level_at_valence_band_top_eV": {"+2": 2.9, "+1": 3.37, "0": 4.27, "-1": 5.62, "-2": 8.37}, "formation_energy_with_fermi_level_in_mid_gap_eV": 4.27, "growth_for_these_energies": {"favours_the_defect": "most", "chemical_potentials_from_elements_at_0_K_eV": {"Ni": -0.49, "Si": -0.59}, "in_equilibrium_with": ["elemental C", "solid Ni₂Si from the Materials Project"]}, "unpaired_electrons": {"+2": 0, "+1": 1, "0": 2, "-1": 3}, "capture_of_a_carrier": {"charge_before": 1, "captures": "electron", "zero_phonon_line_eV": 1.33, "relaxation_energy_eV": 0.27, "mean_phonon_energy_meV": 78, "huang_rhys_factor": 3.5, "classical_barrier_to_nonradiative_capture_eV": 1.04, "emission_peak_if_radiative_eV": 1.06, "emission_width_at_300_K_eV": 0.36}}, "bader_charges": {"method": "Bader's partition of r²SCAN's density in our DFT code, on VASP's structures and spins, in units of e. They are usually much smaller than formal charges.", "by_the_cell's_charge": {"+2": {"guest": 0.74, "atom_that_it_replaces": 2.89, "nearest_neighbours": [{"element": "C", "count": 4, "mean_charge": -2.14, "in_the_perfect_crystal": -2.89}]}, "+1": {"guest": 0.75, "atom_that_it_replaces": 2.89, "nearest_neighbours": [{"element": "C", "count": 4, "mean_charge": -2.27, "in_the_perfect_crystal": -2.89}]}, "0": {"guest": 0.77, "atom_that_it_replaces": 2.89, "nearest_neighbours": [{"element": "C", "count": 4, "mean_charge": -2.41, "in_the_perfect_crystal": -2.89}]}, "−1": {"guest": 0.8, "atom_that_it_replaces": 2.89, "nearest_neighbours": [{"element": "C", "count": 4, "mean_charge": -2.55, "in_the_perfect_crystal": -2.89}]}}}, "second_code": {"method": "Our DFT code repeated the stable states in r²SCAN as single points on VASP's structures and spins, with its own PAW files and its own energies of the elements. It then searched each for a lower electronic state, with the spin free and the atoms held. The structures, the band edges, any change in a larger supercell and any hydrogen-like estimate are taken from the first calculation, so those aren't checked.", "levels_above_valence_band": {"(+2/+1)": {"VASP_eV": 0.47, "dft_eV": 0.47, "difference_as_percent_of_the_gap": 0.3}, "(+1/0)": {"VASP_eV": 0.9, "dft_eV": 0.9, "difference_as_percent_of_the_gap": -0.2}, "(0/−1)": {"VASP_eV": 1.35, "dft_eV": 1.33, "difference_as_percent_of_the_gap": -0.7}}, "formation_energy_from_the_elements_in_mid_gap": {"VASP_eV": 4.4, "dft_eV": 4.37, "difference_as_percent": -0.7}, "search_by_charge": {"+2": "It found no state more than 0.05 eV lower.", "+1": "It found no state more than 0.05 eV lower.", "0": "It found no state more than 0.05 eV lower.", "−1": "It found no state more than 0.05 eV lower."}}, "g0w0": {"method": "Our DFT code ran G₀W₀ from r²SCAN, without spin–orbit coupling, on the host's own cell, with a k-mesh of 6×6×6, and on the defect's closed shells, with the supercell's 72 sites and one k-point. A closed shell's quasiparticle gives the level with the atoms held, and our own code corrects that for the cell's size, taking its charge as a point. VASP's energy of the relaxation that follows is added where an electron leaves, and subtracted where one arrives. A level that takes several electrons at once is the mean of its steps. These levels weren't converged in the cell's size or checked against measurements, and a d or f level can depend strongly on the functional from which G₀W₀ starts.", "host's_gap_eV": 2.59, "levels": {"(+2/+1)": {"r²SCAN's_level_as_percent_of_HSE06's_gap": 21, "G₀W₀'s_level_above_its_valence_band_eV": 0.4, "as_percent_of_its_gap": 15, "steps": [{"from_charge": 2, "to_charge": 1, "G₀W₀'s_level_with_the_atoms_held_eV": 0.48, "r²SCAN's_relaxation_energy_eV": 0.27, "change_in_a_larger_supercell_eV": 0.18}]}}}}, "HSE06": {"method": {"name": "HSE06 supercell at one k-point, with the atoms relaxed from where r²SCAN left them after a search in PBEsol, and also from where the other hybrid did, and corrected for its size, with r²SCAN's changes of energy in a larger supercell of 144 atoms", "program": "Our DFT code, after the semilocal runs in VASP 6.6.1, with our own scripts for the search, the relaxations and the size correction", "known_error": "As it's run here, against 45 measured levels of 3d metals on a site (19 in Si or Ge), this method was 0.18 eV off on average, or 16% of the gap (101% at worst), where guessing mid-gap is 24% off. Any that it didn't find in the gap (7) count as at its edge. That missed our pass mark, since it often mistook the change from one guest to another. As it's run here, 30 levels of 3d metals were 0.18 eV from measured ones on average, or 21% of their mean depth. Any that it didn't find in the gap (5) count as at its edge. The tests of the method as it's run here weren't blind: the calculation, and our rules for which values count, were refined after results on those cases had been seen, though nothing was fitted to them."}, "values": {"host_band_gap_eV": 2.23, "stable_charges": [2, 1, 0, -1], "transition_levels": [{"charges": "+2/+1", "above_valence_band_eV": 0.11, "below_conduction_band_eV": 2.11}, {"charges": "+1/0", "above_valence_band_eV": 0.5, "below_conduction_band_eV": 1.73}, {"charges": "0/-1", "above_valence_band_eV": 0.94, "below_conduction_band_eV": 1.29}], "capture_of_a_carrier": {"charge_before": 0, "captures": "electron", "zero_phonon_line_eV": 1.29, "relaxation_energy_eV": 0.27, "mean_phonon_energy_meV": 83, "huang_rhys_factor": 3.3, "classical_barrier_to_nonradiative_capture_eV": 0.95, "emission_peak_if_radiative_eV": 1.01, "emission_width_at_300_K_eV": 0.37}}}, "DD-RSH-CAM": {"method": {"name": "DD-RSH-CAM supercell at one k-point, with the atoms relaxed from where r²SCAN left them after a search in PBEsol, and also from where the other hybrid did, and corrected for its size, with r²SCAN's changes of energy in a larger supercell of 144 atoms", "program": "Our DFT code, after the semilocal runs in VASP 6.6.1, with our own scripts for the search, the relaxations and the size correction", "known_error": "As it's run here, against 42 measured levels of 3d metals on a site (19 in Si or Ge), this method was 0.23 eV off on average, or 19% of the gap (89% at worst), where guessing mid-gap is 24% off. Any that it didn't find in the gap (7) count as at its edge. That missed our pass mark, since it often mistook the change from one guest to another. It gave no value for 3 more. As it's run here, 27 levels of 3d metals were 0.44 eV from measured ones on average, or 51% of their mean depth. We count that as a miss. Any that it didn't find in the gap (7) count as at its edge. It gave no value for 3 more, which may be the harder ones. The tests of the method as it's run here weren't blind: the calculation, and our rules for which values count, were refined after results on those cases had been seen, though nothing was fitted to them."}, "values": {"host_band_gap_eV": 2.44, "stable_charges": [1, 0, -1, -2], "transition_levels": [{"charges": "+1/0", "above_valence_band_eV": 0.52, "below_conduction_band_eV": 1.93}, {"charges": "0/-1", "above_valence_band_eV": 0.88, "below_conduction_band_eV": 1.56}, {"charges": "-1/-2", "above_valence_band_eV": 2.08, "below_conduction_band_eV": 0.36}], "capture_of_a_carrier": {"charge_before": 0, "captures": "electron", "zero_phonon_line_eV": 1.56, "relaxation_energy_eV": 0.28, "mean_phonon_energy_meV": 75, "huang_rhys_factor": 3.7, "classical_barrier_to_nonradiative_capture_eV": 1.48, "emission_peak_if_radiative_eV": 1.28, "emission_width_at_300_K_eV": 0.36}}}}, "agreement": "The functionals r²SCAN, HSE06 and DD-RSH-CAM agree that this defect can turn positive (a donor level) or negative (an acceptor level), but not on its charges: in r²SCAN and HSE06 it is stable at a charge of +2, +1, 0 and −1; in DD-RSH-CAM at +1, 0, −1 and −2. A level counts here however deep it is, and needn't dope the crystal. Of the levels that can be compared, (0/−1) differs most: r²SCAN, HSE06 and DD-RSH-CAM put it 61%, 42% and 36% of the way up their gaps, and differ by 25% of the gap. These results aren't independent: the hybrids start from r²SCAN's structures and spins, or from each other's, and try no other charge, and r²SCAN takes HSE06's band edges.", "formation_energy_from_the_elements_in_mid_gap": {"about": "The guest comes from its element at 0 K, and any atom that it replaces returns to its own, so no compound limits their chemical potentials. The Fermi level is in the middle of HSE06's gap, and each method has its own lowest charge there. The elements have r²SCAN's structures and magnetic orders in each method, but for weak moments and moves worth under 0.05 eV, and any change that r²SCAN found in a larger supercell is added in each. Unless it's noted otherwise, the r²SCAN and rev-vdW-DF2 values are VASP's, shifted by our DFT code's difference from it on single points in r²SCAN. The HSE06 value comes from the same code and supercells as its levels, with no dispersion forces. The rev-vdW-DF2 value comes from single points in VASP on r²SCAN's structures and spins, at each charge within 0.5 eV of the lowest in r²SCAN. HSE06's and rev-vdW-DF2's formation energies haven't been checked against measurements. The charge in mid-gap is 0 in r²SCAN, −1 in HSE06, 0 in rev-vdW-DF2. HSE06's value rests on elemental Ni, and a hybrid is poorly suited to a magnetic metal.", "r²SCAN": {"program": "VASP, shifted towards our DFT code", "charge": 0, "energy_eV": 4.37}, "HSE06": {"program": "our DFT code", "charge": -1, "energy_eV": 4.42, "by_charge_with_fermi_level_at_valence_band_top_eV": {"+2": 3.98, "+1": 4.09, "0": 4.59, "−1": 5.53}}, "rev-vdW-DF2": {"program": "VASP, shifted towards our DFT code", "charge": 0, "energy_eV": 4.36}, "agreement": {"on_the_sign": "they agree", "spread_eV": 0.06, "spread_as_percent_of_the_mean_size": 1}}, "explaining_quantities": {"about": "These are for the first supercell, and the charges that came out stable, except those whose energy is only an estimate. Each functional relaxes from the last one's structure, and stops once it's predicted to gain under 8 meV more (16 in r²SCAN, after its first step), so distances may be a few hundredths of an Å off its own minimum, or still the last one's. One k-point can split bonds that should be equal, by as much as 6% for a soft centre in a narrow gap, and so a splitting of that size doesn't show a real distortion. A guest's move off its site may be false too. Orbitals are Kohn–Sham ones at the supercell's one k-point, which misses the band edges, and count from that functional's own valence-band top with no correction for the cell's charge, so they aren't transition levels. The nearest atoms needn't all be bonded.", "host_band_edges_on_r²SCAN's_structure_with_the_mean_potentials_aligned": {"r²SCAN": {"valence_band_top_eV": 0.0, "conduction_band_bottom_eV": 1.72}, "HSE06": {"valence_band_top_eV": -0.49, "conduction_band_bottom_eV": 1.74}}, "host_static_permittivity_in_r²SCAN_principal_values": [9.9, 9.9, 9.9], "r²SCAN": {"moments_and_shares": "within VASP's atomic spheres", "nearest_atoms_of_the_replaced_atom_Å": {"C": [1.89, 1.89, 1.89, 1.89]}, "by_charge": {"+2": {"no_atom_moved_in_this_functional": true, "nearest_atoms_Å": {"C": [1.89, 1.89, 1.89, 1.91]}, "guest_off_its_site_Å": 0.02, "largest_move_of_a_host_atom_Å": 0.04, "the_cell's_moment_μB": 0, "highest_filled_orbital": {"eV": -0.39, "percent_on_the_guest": 8}, "lowest_empty_orbital": {"eV": 0.47, "percent_on_the_guest": 47}}, "+1": {"nearest_atoms_Å": {"C": [1.92, 1.92, 1.94, 1.94]}, "guest_off_its_site_Å": 0.03, "largest_move_of_a_host_atom_Å": 0.06, "the_cell's_moment_μB": 1, "moment_on_the_guest_μB": 0.49, "highest_filled_orbital": {"eV": 0.25, "percent_on_the_guest": 41}, "lowest_empty_orbital": {"eV": 0.66, "percent_on_the_guest": 45}}, "0": {"nearest_atoms_Å": {"C": [1.95, 1.95, 1.95, 1.95]}, "guest_off_its_site_Å": 0.01, "largest_move_of_a_host_atom_Å": 0.08, "the_cell's_moment_μB": 2, "moment_on_the_guest_μB": 1.03, "highest_filled_orbital": {"eV": 0.47, "percent_on_the_guest": 40}, "lowest_empty_orbital": {"eV": 0.79, "percent_on_the_guest": 40}}, "-1": {"nearest_atoms_Å": {"C": [1.98, 1.98, 1.98, 1.98]}, "guest_off_its_site_Å": 0.0, "largest_move_of_a_host_atom_Å": 0.09, "the_cell's_moment_μB": 3, "moment_on_the_guest_μB": 1.48, "highest_filled_orbital": {"eV": 0.66, "percent_on_the_guest": 35}, "lowest_empty_orbital": {"eV": 1.8, "percent_on_the_guest": 64}}}}, "HSE06": {"moments_and_shares": "Hirshfeld's and Voronoi's, in our DFT code", "nearest_atoms_of_the_replaced_atom_Å": {"C": [1.89, 1.89, 1.89, 1.89]}, "by_charge": {"+2": {"nearest_atoms_Å": {"C": [1.89, 1.9, 1.9, 1.91]}, "guest_off_its_site_Å": 0.02, "largest_move_of_a_host_atom_Å": 0.05, "the_cell's_moment_μB": 0, "highest_filled_orbital": {"eV": -0.4, "percent_on_the_guest": 3}, "lowest_empty_orbital": {"eV": 1.09, "percent_on_the_guest": 29}}, "+1": {"nearest_atoms_Å": {"C": [1.91, 1.91, 1.94, 1.94]}, "guest_off_its_site_Å": 0.03, "largest_move_of_a_host_atom_Å": 0.07, "the_cell's_moment_μB": 1, "moment_on_the_guest_μB": 0.77, "highest_filled_orbital": {"eV": 0.01, "percent_on_the_guest": 16}, "lowest_empty_orbital": {"eV": 1.15, "percent_on_the_guest": 22}}, "0": {"nearest_atoms_Å": {"C": [1.95, 1.95, 1.95, 1.96]}, "guest_off_its_site_Å": 0.02, "largest_move_of_a_host_atom_Å": 0.08, "the_cell's_moment_μB": 2, "moment_on_the_guest_μB": 1.34, "highest_filled_orbital": {"eV": 0.24, "percent_on_the_guest": 15}, "lowest_empty_orbital": {"eV": 1.22, "percent_on_the_guest": 19}}, "-1": {"nearest_atoms_Å": {"C": [1.98, 1.98, 1.98, 1.98]}, "guest_off_its_site_Å": 0.0, "largest_move_of_a_host_atom_Å": 0.09, "the_cell's_moment_μB": 3, "moment_on_the_guest_μB": 1.72, "highest_filled_orbital": {"eV": 0.45, "percent_on_the_guest": 12}, "lowest_empty_orbital": {"eV": 2.56, "percent_on_the_guest": 35}}}}, "DD-RSH-CAM": {"moments_and_shares": "Hirshfeld's and Voronoi's, in our DFT code", "nearest_atoms_of_the_replaced_atom_Å": {"C": [1.89, 1.89, 1.89, 1.89]}, "by_charge": {"+1": {"nearest_atoms_Å": {"C": [2.0, 2.02, 2.03, 2.04]}, "guest_off_its_site_Å": 0.08, "largest_move_of_a_host_atom_Å": 0.2, "the_cell's_moment_μB": 1, "moment_on_the_guest_μB": 1.65, "highest_filled_orbital": {"eV": -0.25, "percent_on_the_guest": 2}, "lowest_empty_orbital": {"eV": 1.23, "percent_on_the_guest": 10}}, "0": {"nearest_atoms_Å": {"C": [1.96, 1.96, 1.97, 2.06]}, "guest_off_its_site_Å": 0.04, "largest_move_of_a_host_atom_Å": 0.14, "the_cell's_moment_μB": 2, "moment_on_the_guest_μB": 1.93, "highest_filled_orbital": {"eV": 0.02, "percent_on_the_guest": 7}, "lowest_empty_orbital": {"eV": 1.35, "percent_on_the_guest": 9}}, "-1": {"nearest_atoms_Å": {"C": [1.98, 1.98, 1.98, 1.98]}, "guest_off_its_site_Å": 0.0, "largest_move_of_a_host_atom_Å": 0.09, "the_cell's_moment_μB": 3, "moment_on_the_guest_μB": 2.09, "highest_filled_orbital": {"eV": 0.25, "percent_on_the_guest": 6}, "lowest_empty_orbital": {"eV": 3.01, "percent_on_the_guest": 23}}, "-2": {"nearest_atoms_Å": {"C": [2.03, 2.04, 2.04, 2.05]}, "guest_off_its_site_Å": 0.04, "largest_move_of_a_host_atom_Å": 0.19, "the_cell's_moment_μB": 2, "moment_on_the_guest_μB": 1.78, "highest_filled_orbital": {"eV": 0.76, "percent_on_the_guest": 17}, "lowest_empty_orbital": {"eV": 3.33, "percent_on_the_guest": 3}}}}}, "structure": {"host": {"relaxed_in": "r²SCAN", "relaxed_by": "our DFT code", "cell": {"a": 4.357}, "sites": [["Si", "4a", 0, 0, 0], ["C", "4c", 0.25, 0.25, 0.25]], "starting_structure": "a measured one from the Crystallography Open Database"}, "defect_in_r²SCAN": {"supercell_vectors_Å": [[0.0, -4.357, 8.713], [8.713, 0.0, 4.357], [-4.357, 8.713, 0.0]], "the_16_nearest_atoms_from_the_guest_by_charge_Å": {"+2": [["C", -1.08, -1.11, 1.08], ["C", -1.11, 1.07, -1.1], ["C", 1.08, -1.11, -1.09], ["C", 1.11, 1.08, 1.12], ["Si", 2.19, 2.16, -0.03], ["Si", -0.03, 2.15, 2.19], ["Si", -2.19, 2.16, 0.04], ["Si", 0.03, 2.16, -2.18], ["Si", 2.18, 0.01, -2.18], ["Si", -2.19, 0.01, 2.18], ["Si", 2.19, -0.06, 2.19], ["Si", -2.19, -0.06, -2.19], ["Si", 2.18, -2.21, 0.04], ["Si", 0.04, -2.21, 2.19], ["Si", -2.19, -2.22, -0.04], ["Si", -0.04, -2.22, -2.19]], "+1": [["C", -1.14, -1.05, 1.13], ["C", 1.14, -1.06, -1.13], ["C", 1.11, 1.14, 1.1], ["C", -1.12, 1.13, -1.11], ["Si", 0.01, -2.15, 2.18], ["Si", 2.19, -2.15, 0.01], ["Si", -0.02, -2.15, -2.19], ["Si", -2.19, -2.15, -0.02], ["Si", 2.19, 0.0, 2.18], ["Si", -2.19, 0.0, -2.18], ["Si", -0.03, 2.2, 2.18], ["Si", 2.19, 2.2, -0.03], ["Si", 0.03, 2.2, -2.19], ["Si", -2.19, 2.2, 0.03], ["Si", 2.2, 0.04, -2.2], ["Si", -2.21, 0.04, 2.2]], "0": [["C", 1.15, -1.12, -1.11], ["C", 1.13, 1.15, 1.1], ["C", -1.12, 1.17, -1.1], ["C", -1.13, -1.12, 1.13], ["Si", -2.17, 0.0, -2.16], ["Si", 0.0, -2.17, -2.17], ["Si", 2.18, -0.01, 2.17], ["Si", 0.0, -2.18, 2.18], ["Si", -2.18, -2.18, 0.0], ["Si", -2.18, 0.01, 2.17], ["Si", -0.01, 2.19, 2.17], ["Si", 2.19, 0.0, -2.17], ["Si", 0.02, 2.2, -2.18], ["Si", 2.19, -2.18, 0.0], ["Si", 2.19, 2.19, -0.02], ["Si", -2.18, 2.2, 0.01]], "-1": [["C", 1.14, -1.15, -1.14], ["C", 1.14, 1.14, 1.14], ["C", -1.14, -1.15, 1.14], ["C", -1.14, 1.14, -1.14], ["Si", 0.01, 2.17, 2.17], ["Si", 2.17, -0.01, -2.18], ["Si", -2.18, -0.01, 2.17], ["Si", 2.17, 0.01, 2.18], ["Si", 2.18, 2.18, 0.01], ["Si", -2.18, 0.01, -2.17], ["Si", -2.18, 2.18, -0.01], ["Si", 0.01, -2.18, -2.17], ["Si", 2.17, -2.18, -0.01], ["Si", -0.01, 2.18, -2.18], ["Si", -0.01, -2.18, 2.18], ["Si", -2.18, -2.18, 0.01]]}}}, "notes": {"on all the methods": ["Charges from +2 to −4 were calculated, in a supercell of 72 atoms whose images lie 9.7 Å apart. There, at one mean-value k-point, away from Γ, VASP relaxed 49 defect structures with PBEsol, and then, with r²SCAN, the best at each charge that the defect held. A relaxation stops, often at its first step in the second functional, once it is predicted to gain under 4 meV more in the first or 8 meV in the second (16 after its first step), and that gain is counted. One that runs out of steps may have up to 50 meV left. The size correction (after Kumagai and Oba) uses a static permittivity of 9.9. Of the structures in PBEsol, 16 began from random distortions, at charges of +2, +1, 0 and −1. Where PBEsol left other forms near the best there, the lowest few were relaxed in r²SCAN too. That stage found no clearly lower state that is counted.", "Only the nearest neighbours are listed, so longer bonds may be left out.", "Every value leaves out spin–orbit coupling, which in r²SCAN hardly changes the host's gap.", "The host was relaxed with its symmetry kept. On a coarser k-mesh that both codes took, VASP's gap with the supercell's PAW files differs from our DFT code's in HSE06 by +0.004 eV (+0.2%), and in DD-RSH-CAM by +0.025 eV (+1.0%).", "DD-RSH-CAM's share of exact exchange comes from the electronic permittivity in r²SCAN, and wasn't made self-consistent. Fitted to the screening in the random-phase approximation on r²SCAN's bands, its inverse range is 1.45 Å⁻¹.", "The search can still miss a lower structure. In 91 settled defects of a random sample, twelve further random starting structures at each charge that they held lowered the least energy at some Fermi level by over 0.1 eV in 11, in r²SCAN's first supercell. The median of those falls was 0.4 eV (17% of the gap), and the largest 1.9 eV. Counting unstable charges too, 27 of 424 states fell by over 0.1 eV. This record's values include no such further random structures.", "To scale any error here, 0.1 eV is 4.5% of this crystal's gap in HSE06. The tests and other runs of ours that the methods' notes cite mostly used earlier builds of the programs."], "on r²SCAN": ["Aligned by the mean electrostatic potential, HSE06's valence-band top lies 0.49 eV below r²SCAN's, and its conduction-band bottom 0.01 eV above r²SCAN's, whose gap is 1.72 eV with the supercell's settings. Unless it is said below, a deep level stays put while those edges move, so its depth changes by that edge's shift.", "With r²SCAN, VASP also relaxed the states that are stable or nearly so in a larger supercell, of 144 atoms whose images lie 12.7 Å apart, and corrected them likewise. That changed their energies by −0.21 eV at +2, −0.04 eV at +1, +0.01 eV at 0 and −0.02 eV at −1. The results include those changes, while the structures and the relaxation that follows a capture are the first cell's. Any other charge takes the change of the nearest one that was repeated. Counting from the valence-band top, the first cell alone gave (+2/+1) at 0.29 eV; (+1/0) at 0.86 eV; (0/−1) at 1.37 eV. A still larger cell might move (+2/+1) by up to as much again, either way.", "At a charge of −1, with three unpaired electrons and 67% of the atoms' spin on one Ni, it has 4 C at 1.98 Å, where Si had 4 C at 1.89 Å. At a charge of 0, with two unpaired electrons and 67% of the atoms' spin on one Ni, it has 4 C at 1.95 Å, where Si had 4 C at 1.89 Å. At a charge of +1, with one unpaired electron and 60% of the atoms' spin on one Ni, it has 4 C at 1.93 Å, where Si had 4 C at 1.89 Å. At a charge of +2, it has 4 C at 1.90 Å, where Si had 4 C at 1.89 Å.", "At a charge of +1 the defect can capture an electron from the conduction-band bottom, which frees 1.33 eV. The atoms then move, by 0.7 amu^½ Å in mass-weighted distance, and give 0.27 eV to phonons, so the emission peaks at 1.06 eV. Of that relaxation, 0.10 eV is the correction for the cell's size, mostly for the ions' polarisation beyond it. The motion and its forces are only those within the cell. By the forces that set off that motion, the phonons' mean energy is 78 meV, and so the Huang–Rhys factor is 3.5. That makes the band 0.34 eV wide at half its height in the cold, and 0.36 eV at 300 K. The two states' parabolas cross 1.0 eV up, which is the classical barrier to capture without light. Any error in HSE06's gap passes into these energies. Stiff modes rule the phonons' mean energy, so the Huang–Rhys factor is a lower bound. This isn't the light of a transition within Ni's own d or f shells, which wasn't calculated. In our tests of an earlier version of this method in GaN, emission peaks were 0.15 to 0.9 eV too low, or 4 to 26% of its gap.", "Where Ni has a partly filled d or f shell, its levels are less sure, since r²SCAN misplaces such a shell.", "With the Fermi level at the valence-band top, the formation energy is 11.95 eV at a charge of −3 and 16.03 eV at −4. By these runs those charges are never stable, and in a larger cell the defect may not keep them.", "The level (+2/+1) lies inside r²SCAN's own valence band, and would leave the gap if it moved with that edge to HSE06's.", "The chemical potentials rest on energies at 0 K in r²SCAN, by our DFT code, of the elements, the host and any competing phases, each relaxed within its symmetry and searched for lower magnetic states in small cells. Those phases were picked from lists of known and predicted crystals by earlier calculations and learned potentials' estimates, so one may have been missed. Unmeasured cells that seem to be only the host with a little of the guest weren't counted."], "on HSE06": ["Our DFT code then relaxed the perfect cell and eight of the defect's structures in HSE06, on the same lattice. The perfect cell's atoms hardly moved. The valence-band top is the perfect cell's highest level, moved by HSE06's step from its k-point to the true top, and the gap of 2.2 eV is HSE06's by our DFT code.", "At each structure's end our DFT code searched for a lower electronic state, with the net spin free. The atoms were held in that search, so it can miss a state that is lower only once they have moved. At a charge of −4 it found a state 0.30 eV lower, with a net moment of 0.0 μB, which isn't counted, since a carrier is in a band or a wide orbital there, which gains too much by exchange with itself in so small a cell.", "At a charge of +1 the defect was also relaxed from the structure and spin that it has in DD-RSH-CAM, which gave no clearly lower state that it holds tightly.", "With r²SCAN, VASP also relaxed the states that are stable or nearly so in a larger supercell, of 144 atoms whose images lie 12.7 Å apart, and corrected them likewise. That changed their energies by −0.21 eV at +2, −0.04 eV at +1, +0.01 eV at 0 and −0.02 eV at −1. HSE06 wasn't run in that cell, and its energies at those charges are given the same changes. A still larger cell might move a level by up to as much again, either way. Any other charge takes the change of the nearest one that was repeated.", "As the Fermi level rises through the gap, the defect's charge goes from +2 to +1, then 0, then −1. (+2/+1) lies 0.11 eV above the valence-band top and 2.11 eV below the conduction-band bottom. (+1/0) lies 0.50 eV above the valence-band top and 1.73 eV below the conduction-band bottom. (0/−1) lies 0.94 eV above the valence-band top and 1.29 eV below the conduction-band bottom.", "Counting from the valence-band top, the study from r²SCAN's energies, in the same gap, has (+2/+1) at 0.47 eV; (+1/0) at 0.90 eV; (0/−1) at 1.35 eV.", "At a charge of −1, with three unpaired electrons and 57% of the atoms' spin on one Ni, it has 4 C at 1.98 Å, where Si had 4 C at 1.89 Å. At a charge of 0, with two unpaired electrons and 59% of the atoms' spin on one Ni, it has 4 C at 1.95 Å, where Si had 4 C at 1.89 Å. At a charge of +1, with one unpaired electron and 57% of the atoms' spin on one Ni, it has 4 C at 1.91 to 1.94 Å, where Si had 4 C at 1.89 Å. At a charge of +2, it has 4 C at 1.90 Å, where Si had 4 C at 1.89 Å.", "The defect's own relaxation in HSE06 gained 0.02 eV at +2, 0.01 eV at +1, 0.01 eV at 0, 0.00 eV at −1, 0.02 eV at −2, 0.03 eV at −3 and 0.01 eV at −4.", "At a charge of 0 the defect can capture an electron from the conduction-band bottom, which frees 1.29 eV. The atoms then move, by 0.6 amu^½ Å in mass-weighted distance, and give 0.27 eV to phonons, so the emission peaks at 1.01 eV. Of that relaxation, 0.10 eV is the correction for the cell's size, mostly for the ions' polarisation beyond it. The motion and its forces are only those within the cell. By the forces that set off that motion, the phonons' mean energy is 83 meV, and so the Huang–Rhys factor is 3.3. That makes the band 0.35 eV wide at half its height in the cold, and 0.37 eV at 300 K. The two states' parabolas cross 0.95 eV up, which is the classical barrier to capture without light. Any error in HSE06's gap passes into these energies. Stiff modes rule the phonons' mean energy, so the Huang–Rhys factor is a lower bound. This isn't the light of a transition within Ni's own d or f shells, which wasn't calculated. This hybrid's light, as it's calculated here, wasn't checked against measurement.", "Where Ni has a partly filled d or f shell, its levels are less sure, since its starting structures and spins come from semilocal functionals, and a hybrid too can misplace such a shell. That near the valence-band top, and at so high a charge, (+2/+1) may not lie in the gap at all, given the error of the correction for the cell's size."], "on DD-RSH-CAM": ["Our DFT code then relaxed the perfect cell and nine of the defect's structures in DD-RSH-CAM, on the same lattice. The perfect cell's atoms hardly moved. The valence-band top is the perfect cell's highest level, moved by DD-RSH-CAM's step from its k-point to the true top, and the gap of 2.4 eV is DD-RSH-CAM's by our DFT code. DD-RSH-CAM's share of exact exchange falls from 100% at short range to 15% at long range, which is the inverse of the crystal's electronic permittivity, and is half way between at 0.3 Å.", "At each structure's end our DFT code searched for a lower electronic state, with the net spin free. The atoms were held in that search, so it can miss a state that is lower only once they have moved. At a charge of +2 the state that counts is that search's, with opposed moments and no net spin, and lies 0.89 eV below the state with no net spin from which the search began, which is part of its gain on relaxing. At a charge of −4 it found a state 1.52 eV lower, with a net moment of 2.0 μB, which isn't counted, since a carrier is in a band or a wide orbital there, which gains too much by exchange with itself in so small a cell.", "At a charge of +2 the defect was also relaxed from the structure and spin that it has in HSE06, which gave no clearly lower state that it holds tightly. At a charge of +1 the defect was also relaxed from the structure and spin that it has in HSE06, which gave no clearly lower state that it holds tightly.", "With r²SCAN, VASP also relaxed the states that are stable or nearly so in a larger supercell, of 144 atoms whose images lie 12.7 Å apart, and corrected them likewise. That changed their energies by −0.21 eV at +2, −0.04 eV at +1, +0.01 eV at 0 and −0.02 eV at −1. DD-RSH-CAM wasn't run in that cell, and its energies at those charges are given the same changes. A still larger cell might move a level by up to as much again, either way. Any other charge takes the change of the nearest one that was repeated.", "As the Fermi level rises through the gap, the defect's charge goes from +1 to 0, then −1, then −2. (+1/0) lies 0.52 eV above the valence-band top and 1.93 eV below the conduction-band bottom. (0/−1) lies 0.88 eV above the valence-band top and 1.56 eV below the conduction-band bottom. (−1/−2) lies 2.08 eV above the valence-band top and 0.36 eV below the conduction-band bottom.", "Counting from the valence-band top, the study from r²SCAN's energies, in HSE06's gap of 2.2 eV, has (+2/+1) at 0.47 eV; (+1/0) at 0.90 eV; (0/−1) at 1.35 eV. That puts (+2/+1) 1.76 eV, (+1/0) 1.33 eV and (0/−1) 0.88 eV below HSE06's conduction-band bottom.", "At a charge of −2, with two unpaired electrons and 89% of the atoms' spin on one Ni, it has 4 C at 2.04 Å, where Si had 4 C at 1.89 Å. At a charge of −1, with three unpaired electrons and 70% of the atoms' spin on one Ni, it has 4 C at 1.98 Å, where Si had 4 C at 1.89 Å. At a charge of 0, with two unpaired electrons and 65% of the atoms' spin on one Ni, it has 4 C at 1.96 to 2.06 Å, where Si had 4 C at 1.89 Å. At a charge of +1, with one unpaired electron and 48% of the atoms' spin on one Ni, it has 4 C at 2.00 to 2.04 Å, where Si had 4 C at 1.89 Å.", "In DD-RSH-CAM some of the charge is in a band at a charge of −3, so that state is left out.", "The defect's own relaxation in DD-RSH-CAM gained 0.90 eV at +2, 0.22 eV at +1, 0.07 eV at 0, 0.01 eV at −1, 0.08 eV at −2 and 0.10 eV at −4.", "At a charge of 0 the defect can capture an electron from the conduction-band bottom, which frees 1.56 eV. The atoms then move, by 0.6 amu^½ Å in mass-weighted distance, and give 0.28 eV to phonons, so the emission peaks at 1.28 eV. Of that relaxation, 0.10 eV is the correction for the cell's size, mostly for the ions' polarisation beyond it. The motion and its forces are only those within the cell. By the forces that set off that motion, the phonons' mean energy is 75 meV, and so the Huang–Rhys factor is 3.7. That makes the band 0.34 eV wide at half its height in the cold, and 0.36 eV at 300 K. The two states' parabolas cross 1.5 eV up, which is the classical barrier to capture without light. Any error in DD-RSH-CAM's gap passes into these energies. Stiff modes rule the phonons' mean energy, so the Huang–Rhys factor is a lower bound. This isn't the light of a transition within Ni's own d or f shells, which wasn't calculated. This hybrid's light, as it's calculated here, wasn't checked against measurement.", "Where Ni has a partly filled d or f shell, its levels are less sure, since its starting structures and spins come from semilocal functionals, and a hybrid too can misplace such a shell.", "The search can miss holes that are trapped on separate anions, and the hybrid was given a further start for them only where its notes say so, on one choice of atoms. So a state with several holes may lie lower than any here, by some tenths of an eV or more, which would move or add levels on the valence band's side."]}, "run_times": ["HSE06 single point, with a search for lower states, in our DFT code (72 atoms): 85 s on 8 vCPUs (AMD EPYC).", "HSE06 relaxation, with a search for lower states, in our DFT code (72 atoms): 34 s on 8 vCPUs (AMD EPYC).", "HSE06 band edges of the host in our DFT code (2 atoms): 5 s on 16 vCPUs (AMD EPYC).", "HSE06 relaxation, with a search for lower states, in our DFT code, 8 runs (72 atoms): 14 to 33 s each on one H200.", "DD-RSH-CAM single point, with a search for lower states, in our DFT code (72 atoms): 107 s on 8 vCPUs (AMD EPYC).", "DD-RSH-CAM relaxation, with a search for lower states, in our DFT code (72 atoms): 48 s on 8 vCPUs (AMD EPYC).", "DD-RSH-CAM band edges of the host in our DFT code (2 atoms): 7 s on 16 vCPUs (AMD EPYC).", "DD-RSH-CAM relaxation, with a search for lower states, in our DFT code, 9 runs (72 atoms): 38 to 62 s each on one H200.", "HSE06 single point, with a search for lower states, in our DFT code (72 atoms): 12 s on one H200.", "DD-RSH-CAM single point, with a search for lower states, in our DFT code (72 atoms): 31 s on one H200.", "HSE06 single point of a reference in our DFT code, 2 runs (1 to 2 atoms): 7 to 65 s each on 8 vCPUs (AMD EPYC).", "r²SCAN single point, with a search for lower states, in our DFT code, 5 runs (72 atoms): 32 to 98 s each on 8 vCPUs (AMD EPYC, Intel Xeon).", "r²SCAN single point of a reference in our DFT code, 2 runs (1 to 2 atoms): 2 to 4 s each on 8 vCPUs (AMD EPYC).", "G₀W₀ of the host in our DFT code (2 atoms): 13 s on 16 vCPUs (AMD EPYC).", "G₀W₀ of a doped supercell in our DFT code (72 atoms): 37 s on 16 vCPUs (AMD EPYC)."]}